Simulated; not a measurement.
{"formula": "Rb2Zn(N3)4", "space_group": "Pca2_1", "property": "orbital make-up of the electronic states", "method": {"name": "r²SCAN, with Löwdin's projections of the states", "program": "our DFT code", "known_error": "In our tests on 61 crystals, our DFT code and VASP agreed within 0.05 eV on a centre and 1 point on a share nine times in ten, but another choice of orbitals often changes a share by 10 to 60% of itself, and typically moves a centre by 0.1 eV, or by 0.3 for an early metal's d and 0.7 for a metal's p."}, "notes": ["Our DFT code projects the states on free atoms' orbitals, made orthogonal by Löwdin's method, and our own script averages over energy, so counts and shares are approximate.", "A shell's centre is the mean energy of the middle 80% of its filled states, over all its element's atoms, and its marks are the means around their 10% and 90% points. Its count includes its share of the bonds, so a formally empty shell has one too.", "What a shell has below the lowest energy that is counted, as in the 2s bands of N, O and F, is left out, so its count can be short.", "In our tests against measurement (in arXiv:1505.05245 and arXiv:2007.11150), r²SCAN put the d states of Zn and Cd 1.6 to 3.2 eV too high.", "Energies are from the valence-band top, and states are counted down to −12 eV, or −17 for Rb 4p and Zn 3d. A shell may have gaps between its marks, so its centre is a mean and needn't be a level. Weight in a distant band can pull a mark far out, and the centre too.", "The shares of the highest filled and the lowest empty state are means over any states that are degenerate with them. Those within 0.3 eV can differ, since a flatter band nearby can outweigh that state.", "The rest of the states lies in shells that aren't named, such as most elements' outer s, or in no orbital, as between the atoms. Most metals' empty p shells aren't projected on, so their neighbours' counts and shares take in part of that weight.", "These states are calculated without spin–orbit coupling, which would split Rb 4p.", "The remaining notes are on the crystal's structure and ground state.", "r²SCAN makes azides too stable beside N₂. So an azide can seem stable though the real one would release energy by giving off N₂.", "The gap in r²SCAN is typically 20 to 30% too narrow, by our tests."], "structure": {"cell": {"a": 20.618, "b": 6.642, "c": 7.277}, "sites": [["Rb", "4a", 0.014, 0.1788, 0], ["Rb", "4a", 0.1959, 0.1811, 0.2398], ["Zn", "4a", 0.1294, 0.5581, 0.7659], ["N", "4a", 0.0493, 0.4396, 0.6534], ["N", "4a", 0.0553, 0.2232, 0.3989], ["N", "4a", 0.0533, 0.3304, 0.524], ["N", "4a", 0.0933, 0.8186, 0.2004], ["N", "4a", 0.1047, 0.8574, 0.736], ["N", "4a", 0.1077, 0.6762, 0.1189], ["N", "4a", 0.1227, 0.5275, 0.0371], ["N", "4a", 0.1338, 0.005, 0.7756], ["N", "4a", 0.1596, 0.1547, 0.8148], ["N", "4a", 0.2062, 0.5287, 0.6043], ["N", "4a", 0.2272, 0.6831, 0.5436], ["N", "4a", 0.2514, 0.8291, 0.983]], "relaxed_in": "r²SCAN", "starting_structure": "a calculated one from the Materials Project"}, "values": {"filled_shells": {"Rb 4p": {"electrons_per_atom": 6.0, "centre_eV": -9.41, "lower_mark_eV": -9.6, "upper_mark_eV": -8.9}, "Zn 3d": {"electrons_per_atom": 9.9, "centre_eV": -5.03, "lower_mark_eV": -7.1, "upper_mark_eV": -3.9}, "N 2p": {"electrons_per_atom": 3.3, "centre_eV": -4.2, "lower_mark_eV": -7.4, "upper_mark_eV": -0.2}}, "shares_within_0.3_eV_of_the_valence_band_top_percent": {"N 2p": 96, "Zn 3d": 3, "the rest": 2}, "shares_within_0.3_eV_of_the_conduction_band_bottom_percent": {"N 2p": 69, "the rest": 31}, "shares_of_the_highest_filled_state_percent": {"N 2p": 94, "Zn 3d": 5, "the rest": 1}, "shares_of_the_lowest_empty_state_percent": {"N 2p": 68, "the rest": 32}}, "ground_state": {"method": "r²SCAN", "program": "our DFT code", "energy_above_hull_meV_per_atom": 173, "magnetic_order": "none"}, "notes_on_the_results": {"notes": ["The highest energy at which Rb 4p holds most of the states is −9.23 eV, and the next band begins 1.00 eV above that."]}, "run_times": {"this_property": ["Our DFT code, r²SCAN single point with density of states (60 atoms, 48 k-points, 216-point k-mesh for the density of states): 6.5 min on 16 vCPUs (AMD EPYC)."]}}